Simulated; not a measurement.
{"formula": "Nb4CuSi", "space_group": "P4/mcc", "property": "surface energy and work function", "of": {"face": "(1 0 0)", "termination": "half a plane of Cu, with Nb at 0.99 Å beneath it as cut"}, "method": {"name": "r²SCAN on a slab", "program": "dft", "known_error": "In our r²SCAN tests, work functions were 0.2 eV too low on average and up to 0.7 (37 faces of 16 crystals), and five elements' mean surface energies within 21% of measurement; compounds' are untested."}, "notes": ["The surface stress is rough: in our test on one face of a metal, it went from 0.8 to 1.9 N/m with the mesh and the thickness.", "The cut leaves half of one plane on each side, and a face that ends in a whole plane can have very different values.", "The cut breaks 32.0 Nb–Nb (2.79 to 3.31 Å) and 25.6 Nb–Cu (2.66 Å) bonds per nm², for the two new faces together.", "The slab is bare and stoichiometric. A learned potential (PET-OMat) chose its cut and starting positions, from which r²SCAN relaxed it. A reconstruction may have been missed, and no other thickness was tried."], "structure": {"cell": {"a": 6.21, "c": 5.029}, "sites": [["Nb", "8m", 0.1591, 0.3417, 0], ["Cu", "2a", 0, 0, 0.25], ["Si", "2c", 0.5, 0.5, 0.25]], "relaxed_in": "r²SCAN", "starting_structure": "a calculated one from the Materials Project", "slab": {"atoms": 48, "thickness_A": 12.4, "surface_cell": {"a": 5.03, "b": 12.42, "gamma": 90.0}}}, "values": {"surface_energy_J_per_m2": 2.46, "work_function_eV": 4.08, "tensile_surface_stress_averaged_over_directions_N_per_m": 3.7, "outer_atoms_move_out_from_slab_middle_A": {"Cu": 0.01}}, "ground_state": {"method": "r²SCAN", "program": "dft", "energy_above_hull_meV_per_atom": 52, "magnetic_order": "none"}, "notes_on_the_results": {"notes": ["Another cut of this face gives 2.47 J/m², as the mean of its two sides."]}, "run_times": {"this_property": ["The learned potential PET-OMat, first guess at the structure, which DFT may not use (12 atoms): 7 s on 4 vCPUs (Intel Xeon).", "The learned potential PET-OMat, screening and relaxations of candidate slabs, 4 runs (at most 112 atoms): from 38 s (1 face) to 2.5 min (13 faces) on 16 vCPUs, summing to 4.7 min.", "r²SCAN relaxation in a fixed cell, 5 runs (cell with vacuum): from 41 s (36 atoms, 36 k-points, 5 steps) to 3.2 min (72 atoms, 18 k-points, 8 steps) on 16 vCPUs (AMD EPYC), summing to 6.7 min.", "r²SCAN single point, 6 runs: from 27 s (24 atoms, 585 k-points) to 2.4 min (72 atoms, 45 k-points, cell with vacuum) on 16 vCPUs (AMD EPYC), summing to 5.8 min.", "r²SCAN single point, 2 runs (12 atoms): 32 s (1,089 k-points) and 47 s (1,053 k-points) on 4 vCPUs.", "r²SCAN single point, 2 runs: 28 s (12 atoms, 1,155 k-points) and 29 s (24 atoms, 605 k-points) on 16 vCPUs.", "r²SCAN single point (36 atoms, 81 k-points, cell with vacuum): 4 s on one H100 GPU.", "r²SCAN relaxation in a fixed cell (36 atoms, 36 k-points, cell with vacuum, 6 steps): 37 s on 16 vCPUs (Intel Xeon).", "Together these used 5.1 vCPU-hours and 4 s of an H100.", "These runs were for 6 cuts of its faces together."]}}